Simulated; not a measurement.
{"formula": "Hg3SnTe2Cl6", "space_group": "C2/m", "property": "electric field gradients and quadrupole couplings", "method": {"name": "r²SCAN+rVV10", "program": "dft", "known_error": "These runs use's own PAW data, which differ from the ground state's."}, "notes": ["The gradients are for atoms at rest. Vzz is the tensor's principal value of largest size. A coupling is the size of eQVzz/h, for the isotope's tabulated quadrupole moment Q (Stone, IAEA, INDC(NDS)-0833, 2021). A site's number counts its element's sites in the structure's order.", "Spin–orbit coupling is left out, which can move the gradients at and beside Hg, Sn and Te. In our tests it moved some heavy elements' by next to nothing, and Bi's in Bi₂Se₃ by over half.", "The remaining notes are on the crystal's structure and ground state.", "The gap of a halide in r²SCAN+rVV10 is typically 25 to 35% too narrow, by our tests."], "values": {"sites": {"Hg1": {"Vzz_1e21_V_per_m2": -54.6, "asymmetry": 0.09, "Vzz_axis": "towards a neighbouring Te", "isotope": "201Hg", "quadrupole_coupling_size_MHz": 511, "highest_NQR_line_MHz": 256}, "Hg2": {"Vzz_1e21_V_per_m2": -54.0, "asymmetry": 0.24, "Vzz_axis": "towards a neighbouring Te", "isotope": "201Hg", "quadrupole_coupling_size_MHz": 505, "highest_NQR_line_MHz": 255}, "Sn": {"Vzz_1e21_V_per_m2": -1.45, "asymmetry": 0.27}, "Te": {"Vzz_1e21_V_per_m2": -28.3, "asymmetry": 0.63}, "Cl1": {"Vzz_1e21_V_per_m2": 15.8, "asymmetry": 0.04, "isotope": "35Cl", "quadrupole_coupling_size_MHz": 31.2, "highest_NQR_line_MHz": 15.6}, "Cl2": {"Vzz_1e21_V_per_m2": 16.8, "asymmetry": 0.29, "isotope": "35Cl", "quadrupole_coupling_size_MHz": 33.2, "highest_NQR_line_MHz": 16.8}}}, "structure": {"cell": {"a": 16.414, "b": 7.616, "c": 6.308, "beta": 117.09}, "sites": [["Hg", "2a", 0, 0, 0], ["Hg", "4e", 0.25, 0.25, 0], ["Sn", "2d", 0, 0.5, 0.5], ["Te", "4i", 0.1857, 0, 0.1879], ["Cl", "4i", 0.4079, 0, 0.0651], ["Cl", "8j", 0.0956, 0.2677, 0.4629]], "relaxed_in": "r²SCAN+rVV10", "starting_structure": "a calculated one from the Alexandria database"}, "ground_state": {"method": "r²SCAN+rVV10", "program": "dft", "energy_above_hull_meV_per_atom": 0, "magnetic_order": "none"}, "notes_on_the_results": {"notes": ["We haven't compared a gradient at Hg1 and Hg2 with measurement, so the known error doesn't cover it."]}, "run_times": {"this_property": ["r²SCAN+rVV10 single point with electric field gradients (12 atoms, 120 k-points): 59 s on 4 vCPUs (Intel Xeon)."]}}